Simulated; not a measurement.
{"formula": "RbK2CdCl5", "space_group": "Immm", "property": "refractive index and optical absorption", "method": {"name": "r²SCAN+rVV10 by independent particles, moved to HSE06's gap, without excitons, local fields, phonons or spin–orbit coupling", "program": "dft", "known_error": "In our tests on 54 crystals with direct gaps over 1.2 eV, it missed the refractive index measured below the gap by 3% on average, while Abbe numbers were about a quarter too high, and absorption near the edge was often only half the measured."}, "notes": ["The onsets rest on HSE06's gap, which is too narrow in such halides, and leave out excitons, which lower a real edge and so take back part of that error. In our tests on five, that gap lay from 1.5 eV under the measured edge of absorption to 0.3 above it.", "The remaining notes are on the crystal's structure and ground state.", "The gap of a halide in r²SCAN+rVV10 is typically 25 to 35% too narrow, by our tests."], "values": {"refractive_index_at_long_wavelengths": 1.63, "electronic_permittivity": 2.64, "refractive_index_at_589_nm": 1.65, "refractive_index_at_589_nm_by_polarisation": {"along a": 1.65, "along b": 1.64, "along c": 1.65}, "birefringence_at_long_wavelengths": 0.016, "birefringence_at_589_nm": 0.017, "abbe_number": 42, "onset_of_direct_absorption_at_1_per_μm_eV": 5.37, "onset_above_band_gap_eV": 0.34, "onset_of_direct_absorption_at_10_per_μm_eV": 6.09, "direct_absorption_at_589_nm_per_μm": 0, "efficiency_of_an_ideal_solar_cell_0.5_μm_thick_by_direct_absorption_percent": 0.0}, "structure": {"cell": {"a": 5.036, "b": 7.315, "c": 14.782}, "sites": [["Rb", "2a", 0, 0, 0], ["K", "4j", 0.5, 0, 0.2941], ["Cd", "2c", 0.5, 0.5, 0], ["Cl", "2d", 0.5, 0, 0.5], ["Cl", "8l", 0, 0.2486, 0.3712]], "relaxed_in": "r²SCAN+rVV10", "starting_structure": "a calculated one from the Alexandria database"}, "ground_state": {"method": "r²SCAN+rVV10", "program": "dft", "energy_above_hull_meV_per_atom": 38, "magnetic_order": "none"}, "notes_on_the_results": {"notes": ["Every transition is moved up by 0.78 eV, which makes the least direct gap 5.05 eV, as in HSE06. The band gap in HSE06 is 5.03 eV, and without phonons nothing is absorbed between the two.", "The transition across r²SCAN+rVV10's least direct gap, at Γ, is forbidden or nearly so: its Kane energy 2|p|²/m is under 0.01 eV. The first transition at that point whose mean Kane energy is 1 eV or more lies 0.25 eV higher.", "Direct absorption that is under 1 per μm, but can still matter in a thick piece, begins at the least direct gap of 5.05 eV.", "Some polarisation reaches 1 per μm at 5.31 eV, and at 5.80 eV all of them do, a spread of 0.49 eV. By axis, it is first reached at 5.80 eV along a, 5.31 eV along b and 5.73 eV along c.", "Up to 12 eV, the mean ε₂, smoothed by 0.1 eV, has peaks of 3.7 at 8.9 eV and 3.4 at 10.6 eV."]}, "run_times": {"this_property": ["HSE06 single point with band energies (9 atoms, 32 k-points, bands at 2 k-points): 13 s on 16 vCPUs (Intel Xeon).", "r²SCAN+rVV10 single point with independent-particle optics (9 atoms, 64 k-points, 32-point k-mesh for the optics, 90 bands, k·p interpolation between the k-points): 36 s on 4 vCPUs (Intel Xeon).", "r²SCAN+rVV10 single point with independent-particle optics (9 atoms, 64 k-points, 1 k-point for the optics, 24 empty bands): 22 s on 4 vCPUs (Intel Xeon).", "Together these used 7.3 vCPU-minutes."]}}